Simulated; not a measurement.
{"material": "amorphous CaO on Ge₇Sn", "family": "amorphous insulators on silicon, germanium and other cubic channels", "design": {"channel": "Ge7Sn", "host": "Ca", "guest": null, "share": 0.5, "nitrogen": 0}, "what": "one periodic stack of amorphous CaO and Ge₇Sn(001), with two interfaces", "formula": "Ca71Sn12Ge76O87", "method": "A stack is periodic, with two abrupt interfaces on Ge₇Sn(001), and has no native oxide, interlayer, hydrogen or fixed charge. The insulator has just enough extra anions to take the electrons of the faces' cut bonds. The channel is an unstrained, ordered cell of eight atoms, and not a random alloy. The insulator was melted and quenched between the faces by the learned potential PET-MAD, with every mass set to 25 u, under restraints that keep the channel whole, its back bonds free of anions, the anions apart and the film unpolarised. Then r²SCAN relaxed it for up to about eight steps at one k-point, with the channel's inner planes held, and lined up the two sides by the potentials at their atoms. The insulator's edges are medians over 6 cells of the glass alone, which PET-MAD quenched and r²SCAN relaxed. They are from PBE0 with 1/ε∞ of exact exchange, in one snapshot of PET-MAD's zero-point and 300 K vibrations. The channel's edges are HSE06's at r²SCAN's lattice, with the valence edge raised as spin–orbit coupling raises r²SCAN's. The code is our DFT code, but for the channel's lattice and spin–orbit shift and the glass's ε∞, which are VASP's.", "check_against_measurements": {"summary": "This method failed its check, against internal photoemission from one group on 12 channels and photoemission from seven groups on silicon. Between channels, a change in the insulator's conduction edge over the channel's valence edge was 0.68 eV off (root mean square), where 0.5 was allowed and predicting no change gives 0.70. A change of insulator was 0.69 eV off for electrons, against 0.64, and 0.87 for holes, against 0.92. Without silica, both were about twice as far off as predicting no change. Against internal photoemission, the conduction edges of insulators other than silica lay 0.5 eV too low on silicon, on average, and 0.5 eV too high on germanium. Barriers for holes were 0.7 eV too high on average, and Al₂O₃'s and HfO₂'s on silicon 0.9 to 2.3 eV too high. Nine of the alloy channels weren't compared, SiGe among them. The channel's gap, which the barrier for electrons subtracts, is unchecked, as are the density, the permittivity and the bonds.", "properties": {}}, "caveats": ["The potential feels no long-range field, and it sets where the ions near the interface end up, and so the interface's dipole. Melting eight pairs again in r²SCAN moved their mean barriers by up to 0.7 eV, and the standard errors leave that out.", "A stack has a gap if r²SCAN gives it over 0.3 eV at its one k-point. The others are averaged in, and the mean is unsound if they are the majority.", "By our own rule, a cell is partly crystallised if its cations' strongest Bragg peak is over half a perfect crystal's. Glassy ones have 0.15 to 0.4 of it, and some lie between.", "The hybrid's gaps of these glasses can miss those of real films by about 2 eV either way. Silica's is 9.9 eV against a measured 8.9 (Afanas'ev and Stesmans, 2000)."], "caution": "Some of these results are doubtful; see the notes after them.", "this_stack": {"electron_barrier_ev": 1.688, "hole_barrier_ev": 3.061, "r2scan_gap_at_one_k_point_ev": 0.598}, "mean_of_all_stacks": {"electron_barrier_ev": 2.473, "hole_barrier_ev": 2.276, "percent_with_a_gap": 80.0}, "partly_crystallised": false, "strongest_bragg_peak_of_the_cations": 0.132, "mean_atom_of_the_channel_faces": {"bonds_to_insulator_anions": 2.062, "bonds_to_insulator_cations": 0.0, "bonds_along_the_face": 0.0, "share_with_under_four_bonds": 0.062}, "largest_force_left_ev_angstrom": 0.196, "quench_ps": 13.8, "structure_from_learned_potential": {"lattice_angstrom": [[11.592, 0.0, 0.0], [0.0, 11.592, 0.0], [0.0, 0.0, 37.501]], "sites_fractional": [["Ge", 0.0303, 0.0242, 0.3888], ["Ge", 0.2274, 0.2414, 0.3956], ["Ge", 0.0374, 0.5237, 0.391], ["Ge", 0.2411, 0.7384, 0.3839], ["Ge", 0.5458, 0.0138, 0.3872], ["Ge", 0.7278, 0.2424, 0.3953], ["Ge", 0.531, 0.5038, 0.3919], ["Ge", 0.7362, 0.7322, 0.3904], ["Ge", 0.1312, 0.3763, 0.3516], ["Sn", 0.3787, 0.1281, 0.3544], ["Ge", 0.1296, 0.881, 0.3478], ["Sn", 0.3875, 0.6142, 0.3494], ["Ge", 0.6299, 0.371, 0.3503], ["Sn", 0.8752, 0.1351, 0.3523], ["Ge", 0.641, 0.8736, 0.3477], ["Sn", 0.8828, 0.6213, 0.3505], ["Ge", 0.0053, 0.2594, 0.3109], ["Ge", 0.2533, 0.0016, 0.3101], ["Ge", 0.0043, 0.7578, 0.3098], ["Ge", 0.2487, 0.4941, 0.3098], ["Ge", 0.5024, 0.2545, 0.3109], ["Ge", 0.7551, 0.0008, 0.3095], ["Ge", 0.5072, 0.7568, 0.31], ["Ge", 0.7486, 0.495, 0.3104], ["Ge", 0.125, 0.125, 0.2717], ["Ge", 0.375, 0.375, 0.2717], ["Ge", 0.125, 0.625, 0.2717], ["Ge", 0.375, 0.875, 0.2717], ["Ge", 0.625, 0.125, 0.2717], ["Ge", 0.875, 0.375, 0.2717], ["Ge", 0.625, 0.625, 0.2717], ["Ge", 0.875, 0.875, 0.2717], ["Ge", 0.0041, 0.9959, 0.2344], ["Ge", 0.2459, 0.2541, 0.2344], ["Ge", 0.0041, 0.4959, 0.2344], ["Ge", 0.2459, 0.7541, 0.2344], ["Ge", 0.5041, 0.9959, 0.2344], ["Ge", 0.7459, 0.2541, 0.2344], ["Ge", 0.5041, 0.4959, 0.2344], ["Ge", 0.7459, 0.7541, 0.2344], ["Ge", 0.125, 0.375, 0.1945], ["Sn", 0.375, 0.125, 0.1945], ["Ge", 0.125, 0.875, 0.1945], ["Sn", 0.375, 0.625, 0.1945], ["Ge", 0.625, 0.375, 0.1945], ["Sn", 0.875, 0.125, 0.1945], ["Ge", 0.625, 0.875, 0.1945], ["Sn", 0.875, 0.625, 0.1945], ["Ge", 0.0041, 0.2541, 0.1546], ["Ge", 0.2459, 0.9959, 0.1546], ["Ge", 0.0041, 0.7541, 0.1546], ["Ge", 0.2459, 0.4959, 0.1546], ["Ge", 0.5041, 0.2541, 0.1546], ["Ge", 0.7459, 0.9959, 0.1546], ["Ge", 0.5041, 0.7541, 0.1546], ["Ge", 0.7459, 0.4959, 0.1546], ["Ge", 0.125, 0.125, 0.1172], ["Ge", 0.375, 0.375, 0.1172], ["Ge", 0.125, 0.625, 0.1172], ["Ge", 0.375, 0.875, 0.1172], ["Ge", 0.625, 0.125, 0.1172], ["Ge", 0.875, 0.375, 0.1172], ["Ge", 0.625, 0.625, 0.1172], ["Ge", 0.875, 0.875, 0.1172], ["Ge", 0.0163, 0.9886, 0.0796], ["Ge", 0.2352, 0.2622, 0.0783], ["Ge", 0.0009, 0.5002, 0.0815], ["Ge", 0.2517, 0.7424, 0.0778], ["Ge", 0.5009, 0.004, 0.0767], ["Ge", 0.7537, 0.2489, 0.0789], ["Ge", 0.5021, 0.4973, 0.0785], ["Ge", 0.7478, 0.7522, 0.0791], ["Ge", 0.1436, 0.4213, 0.0404], ["Sn", 0.3605, 0.1359, 0.0361], ["Ge", 0.1265, 0.8555, 0.0385], ["Sn", 0.3641, 0.6023, 0.0319], ["Ge", 0.6316, 0.3772, 0.0428], ["Sn", 0.8979, 0.1233, 0.0382], ["Ge", 0.633, 0.8755, 0.0395], ["Sn", 0.8893, 0.6349, 0.0384], ["Ge", 0.0039, 0.3371, 0.9923], ["Ge", 0.2706, 0.9537, 0.9991], ["Ge", 0.0089, 0.7558, 0.9913], ["Ge", 0.3281, 0.4686, 0.973], ["Ge", 0.5071, 0.2745, 0.0012], ["Ge", 0.7932, 0.9625, 0.0012], ["Ge", 0.5, 0.7692, 0.998], ["Ge", 0.7705, 0.4775, 0.0039], ["O", 0.0217, 0.7218, 0.4884], ["O", 0.5052, 0.6204, 0.5759], ["Ca", 0.4699, 0.2692, 0.5593], ["O", 0.8738, 0.8884, 0.7426], ["O", 0.8474, 0.341, 0.9976], ["Ca", 0.9073, 0.5049, 0.9209], ["Ca", 0.297, 0.9381, 0.6128], ["Ca", 0.4458, 0.7052, 0.5231], ["Ca", 0.673, 0.9543, 0.7651], ["O", 0.1111, 0.6533, 0.8078], ["Ca", 0.8658, 0.8987, 0.8393], ["Ca", 0.6733, 0.0974, 0.8645], ["Ca", 0.4709, 0.462, 0.7141], ["Ca", 0.1372, 0.806, 0.53], ["Ca", 0.9663, 0.0069, 0.485], ["O", 0.7604, 0.7828, 0.4336], ["O", 0.083, 0.1245, 0.7395], ["Ca", 0.7199, 0.2559, 0.777], ["O", 0.3627, 0.3721, 0.8793], ["Ca", 0.1256, 0.5632, 0.4776], ["Ca", 0.2434, 0.2846, 0.7238], ["O", 0.5617, 0.5873, 0.8863], ["Ca", 0.2165, 0.3993, 0.6394], ["O", 0.0317, 0.9798, 0.8152], ["Ca", 0.221, 0.4345, 0.5483], ["O", 0.6704, 0.2715, 0.902], ["Ca", 0.7108, 0.2681, 0.5449], ["Ca", 0.9251, 0.2022, 0.706], ["O", 0.4124, 0.1132, 0.4781], ["O", 0.8967, 0.8656, 0.9798], ["Ca", 0.3746, 0.5664, 0.8781], ["O", 0.0004, 0.342, 0.9442], ["O", 0.1006, 0.335, 0.5899], ["Ca", 0.5652, 0.7846, 0.892], ["Ca", 0.168, 0.3818, 0.9069], ["O", 0.2672, 0.0285, 0.8413], ["Ca", 0.2886, 0.6899, 0.5863], ["Ca", 0.4167, 0.3074, 0.4741], ["Ca", 0.0708, 0.0526, 0.8716], ["O", 0.2534, 0.2988, 0.4375], ["O", 0.5454, 0.3063, 0.747], ["Ca", 0.1496, 0.7319, 0.9176], ["O", 0.3509, 0.3419, 0.6006], ["Ca", 0.1721, 0.078, 0.6838], ["O", 0.3467, 0.7905, 0.87], ["O", 0.1483, 0.0805, 0.6232], ["Ca", 0.6403, 0.513, 0.5478], ["Ca", 0.4201, 0.2169, 0.6438], ["Ca", 0.5284, 0.9828, 0.6534], ["O", 0.0091, 0.1796, 0.9986], ["Ca", 0.5346, 0.7135, 0.687], ["O", 0.5541, 0.3713, 0.5138], ["Ca", 0.5653, 0.563, 0.9444], ["O", 0.7516, 0.1123, 0.733], ["Ca", 0.55, 0.7925, 0.5978], ["O", 0.2975, 0.2661, 0.527], ["O", 0.974, 0.9549, 0.4259], ["O", 0.2025, 0.1634, 0.9027], ["O", 0.1493, 0.8869, 0.6803], ["O", 0.6227, 0.6269, 0.4045], ["Ca", 0.8273, 0.7349, 0.49], ["O", 0.2544, 0.6337, 0.5279], ["O", 0.499, 0.0441, 0.8994], ["Ca", 0.2656, 0.2357, 0.8495], ["O", 0.2791, 0.8026, 0.4242], ["O", 0.1632, 0.9517, 0.4883], ["O", 0.8354, 0.9053, 0.5146], ["O", 0.2737, 0.2318, 0.7871], ["O", 0.1067, 0.2861, 0.6785], ["O", 0.242, 0.3485, 0.9635], ["O", 0.5646, 0.7641, 0.9542], ["Ca", 0.591, 0.0489, 0.4725], ["Ca", 0.9004, 0.2712, 0.8518], ["O", 0.3846, 0.6609, 0.7198], ["Ca", 0.0259, 0.5268, 0.8433], ["Ca", 0.7899, 0.953, 0.6957], ["O", 0.6214, 0.3723, 0.5926], ["O", 0.7461, 0.516, 0.9588], ["Ca", 0.3445, 0.9461, 0.4583], ["O", 0.0845, 0.5648, 0.8988], ["Ca", 0.8685, 0.925, 0.9196], ["O", 0.4715, 0.3969, 0.97], ["O", 0.0398, 0.862, 0.8862], ["O", 0.4867, 0.8702, 0.4936], ["O", 0.1484, 0.827, 0.5911], ["Ca", 0.5734, 0.7586, 0.4523], ["O", 0.1309, 0.6444, 0.4048], ["Ca", 0.1526, 0.821, 0.8305], ["O", 0.3367, 0.5697, 0.9376], ["Ca", 0.3162, 0.9857, 0.8984], ["O", 0.4305, 0.8151, 0.6456], ["O", 0.728, 0.8789, 0.8813], ["O", 0.0013, 0.4801, 0.4334], ["O", 0.5811, 0.5301, 0.6698], ["O", 0.1421, 0.4303, 0.7456], ["Ca", 0.3901, 0.9121, 0.7287], ["O", 0.6792, 0.9416, 0.6136], ["O", 0.3981, 0.844, 0.5664], ["O", 0.5169, 0.9313, 0.4249], ["O", 0.5047, 0.4425, 0.4333], ["Ca", 0.0563, 0.8268, 0.7311], ["O", 0.082, 0.4174, 0.5089], ["O", 0.8527, 0.4534, 0.8666], ["O", 0.2785, 0.576, 0.6321], ["O", 0.0901, 0.3338, 0.8473], ["O", 0.5951, 0.9006, 0.7058], ["Ca", 0.916, 0.0616, 0.7743], ["O", 0.3772, 0.0716, 0.6892], ["Ca", 0.6668, 0.4522, 0.4709], ["O", 0.2182, 0.9732, 0.9553], ["O", 0.87, 0.348, 0.6711], ["O", 0.904, 0.2596, 0.7902], ["Ca", 0.7955, 0.2131, 0.9409], ["Ca", 0.7584, 0.0007, 0.557], ["O", 0.7594, 0.0259, 0.8121], ["Ca", 0.2089, 0.6088, 0.7573], ["Ca", 0.6918, 0.3774, 0.651], ["Ca", 0.6576, 0.4167, 0.8641], ["Ca", 0.0921, 0.817, 0.4438], ["Ca", 0.5604, 0.9961, 0.9535], ["Ca", 0.2301, 0.1892, 0.58], ["Ca", 0.0393, 0.9252, 0.631], ["Ca", 0.9339, 0.3437, 0.4695], ["Ca", 0.463, 0.4946, 0.6205], ["Ca", 0.1919, 0.0502, 0.7845], ["O", 0.7647, 0.3118, 0.4346], ["O", 0.4009, 0.0934, 0.5933], ["O", 0.4111, 0.8953, 0.9869], ["Ca", 0.3939, 0.911, 0.8175], ["Ca", 0.0235, 0.4675, 0.7007], ["O", 0.6207, 0.2587, 0.8273], ["O", 0.617, 0.1013, 0.5322], ["O", 0.2588, 0.8697, 0.7739], ["Ca", 0.1668, 0.1645, 0.9589], ["Ca", 0.9709, 0.3104, 0.5448], ["Ca", 0.4437, 0.0066, 0.5373], ["O", 0.3608, 0.3552, 0.6812], ["O", 0.8486, 0.176, 0.5802], ["Ca", 0.088, 0.3071, 0.7863], ["O", 0.0959, 0.6497, 0.7102], ["Ca", 0.7558, 0.1161, 0.6283], ["Ca", 0.2473, 0.7067, 0.6748], ["O", 0.6393, 0.6374, 0.4976], ["O", 0.7519, 0.025, 0.9596], ["O", 0.9989, 0.1848, 0.4981], ["O", 0.487, 0.0173, 0.7733], ["Ca", 0.5587, 0.1472, 0.7154], ["Ca", 0.9981, 0.2292, 0.629], ["Ca", 0.4827, 0.2514, 0.9146], ["O", 0.9118, 0.0626, 0.6615], ["Ca", 0.1896, 0.1761, 0.4843], ["O", 0.1332, 0.1227, 0.4096], ["O", 0.8078, 0.401, 0.515], ["O", 0.8862, 0.1054, 0.8899], ["Ca", 0.4657, 0.2128, 0.7927], ["O", 0.6057, 0.1807, 0.6588], ["O", 0.6338, 0.1246, 0.4104], ["O", 0.5628, 0.1822, 0.9687]]}, "structure_after_r2scan": {"lattice_angstrom": [[11.592, 0.0, 0.0], [0.0, 11.592, 0.0], [0.0, 0.0, 37.501]], "sites_fractional": [["Ge", 0.0255, 0.0152, 0.386], ["Ge", 0.2233, 0.2323, 0.3935], ["Ge", 0.0314, 0.5215, 0.3903], ["Ge", 0.2372, 0.7329, 0.3851], ["Ge", 0.5415, 0.0068, 0.3861], ["Ge", 0.718, 0.2361, 0.3924], ["Ge", 0.5226, 0.4948, 0.3898], ["Ge", 0.7215, 0.7286, 0.3897], ["Ge", 0.1286, 0.3738, 0.3517], ["Sn", 0.3778, 0.1245, 0.3537], ["Ge", 0.1302, 0.8747, 0.3473], ["Sn", 0.3816, 0.6118, 0.3492], ["Ge", 0.6247, 0.3665, 0.3485], ["Sn", 0.8734, 0.1327, 0.3516], ["Ge", 0.6353, 0.8704, 0.3464], ["Sn", 0.8766, 0.6221, 0.3513], ["Ge", 0.0036, 0.2584, 0.3101], ["Ge", 0.2516, 0.9988, 0.3096], ["Ge", 0.0017, 0.7548, 0.3095], ["Ge", 0.245, 0.4912, 0.3091], ["Ge", 0.4991, 0.2517, 0.3094], ["Ge", 0.7525, 0.9983, 0.3089], ["Ge", 0.5034, 0.7537, 0.3092], ["Ge", 0.747, 0.4934, 0.3099], ["Ge", 0.125, 0.125, 0.2717], ["Ge", 0.375, 0.375, 0.2717], ["Ge", 0.125, 0.625, 0.2717], ["Ge", 0.375, 0.875, 0.2717], ["Ge", 0.625, 0.125, 0.2717], ["Ge", 0.875, 0.375, 0.2717], ["Ge", 0.625, 0.625, 0.2717], ["Ge", 0.875, 0.875, 0.2717], ["Ge", 0.0041, 0.9959, 0.2344], ["Ge", 0.2459, 0.2541, 0.2344], ["Ge", 0.0041, 0.4959, 0.2344], ["Ge", 0.2459, 0.7541, 0.2344], ["Ge", 0.5041, 0.9959, 0.2344], ["Ge", 0.7459, 0.2541, 0.2344], ["Ge", 0.5041, 0.4959, 0.2344], ["Ge", 0.7459, 0.7541, 0.2344], ["Ge", 0.125, 0.375, 0.1945], ["Sn", 0.375, 0.125, 0.1945], ["Ge", 0.125, 0.875, 0.1945], ["Sn", 0.375, 0.625, 0.1945], ["Ge", 0.625, 0.375, 0.1945], ["Sn", 0.875, 0.125, 0.1945], ["Ge", 0.625, 0.875, 0.1945], ["Sn", 0.875, 0.625, 0.1945], ["Ge", 0.0041, 0.2541, 0.1546], ["Ge", 0.2459, 0.9959, 0.1546], ["Ge", 0.0041, 0.7541, 0.1546], ["Ge", 0.2459, 0.4959, 0.1546], ["Ge", 0.5041, 0.2541, 0.1546], ["Ge", 0.7459, 0.9959, 0.1546], ["Ge", 0.5041, 0.7541, 0.1546], ["Ge", 0.7459, 0.4959, 0.1546], ["Ge", 0.125, 0.125, 0.1172], ["Ge", 0.375, 0.375, 0.1172], ["Ge", 0.125, 0.625, 0.1172], ["Ge", 0.375, 0.875, 0.1172], ["Ge", 0.625, 0.125, 0.1172], ["Ge", 0.875, 0.375, 0.1172], ["Ge", 0.625, 0.625, 0.1172], ["Ge", 0.875, 0.875, 0.1172], ["Ge", 0.0163, 0.9891, 0.0801], ["Ge", 0.2318, 0.2637, 0.0787], ["Ge", 0.9981, 0.5023, 0.0813], ["Ge", 0.2493, 0.7431, 0.0776], ["Ge", 0.4991, 0.0051, 0.0772], ["Ge", 0.7512, 0.2513, 0.08], ["Ge", 0.4986, 0.4995, 0.0792], ["Ge", 0.745, 0.754, 0.079], ["Ge", 0.1402, 0.4205, 0.0409], ["Sn", 0.3582, 0.1364, 0.0366], ["Ge", 0.1242, 0.8576, 0.0386], ["Sn", 0.3646, 0.6051, 0.0314], ["Ge", 0.6253, 0.376, 0.0442], ["Sn", 0.8938, 0.1242, 0.0407], ["Ge", 0.6271, 0.878, 0.0397], ["Sn", 0.8852, 0.6372, 0.0379], ["Ge", 0.9967, 0.3386, 0.9954], ["Ge", 0.269, 0.9604, 0.9994], ["Ge", 0.0014, 0.7628, 0.9904], ["Ge", 0.3255, 0.4653, 0.9746], ["Ge", 0.505, 0.2706, 0.0018], ["Ge", 0.7855, 0.9719, 0.0026], ["Ge", 0.4942, 0.7755, 0.9975], ["Ge", 0.7624, 0.4759, 0.0055], ["O", 0.9953, 0.7377, 0.4892], ["O", 0.4736, 0.6262, 0.5756], ["Ca", 0.4623, 0.262, 0.5626], ["O", 0.8292, 0.9056, 0.7341], ["O", 0.8408, 0.3392, 0.0008], ["Ca", 0.9001, 0.5083, 0.9224], ["Ca", 0.2529, 0.9363, 0.6103], ["Ca", 0.4127, 0.704, 0.5216], ["Ca", 0.6429, 0.9607, 0.7615], ["O", 0.0957, 0.6526, 0.8092], ["Ca", 0.8391, 0.9147, 0.8445], ["Ca", 0.6515, 0.1073, 0.8616], ["Ca", 0.4304, 0.4772, 0.7136], ["Ca", 0.1306, 0.8189, 0.5278], ["Ca", 0.9414, 0.0005, 0.4808], ["O", 0.7329, 0.781, 0.4331], ["O", 0.0503, 0.1306, 0.7375], ["Ca", 0.6987, 0.2906, 0.7693], ["O", 0.3416, 0.3731, 0.8783], ["Ca", 0.0907, 0.5621, 0.481], ["Ca", 0.2104, 0.2875, 0.7207], ["O", 0.5445, 0.5874, 0.8856], ["Ca", 0.1769, 0.4045, 0.6362], ["O", 0.0016, 0.9789, 0.8116], ["Ca", 0.2175, 0.4191, 0.5447], ["O", 0.6484, 0.2772, 0.9005], ["Ca", 0.6972, 0.2684, 0.5385], ["Ca", 0.8934, 0.2151, 0.7026], ["O", 0.4296, 0.1032, 0.4756], ["O", 0.8844, 0.8706, 0.9814], ["Ca", 0.3549, 0.5658, 0.8793], ["O", 0.9965, 0.349, 0.9479], ["O", 0.0811, 0.3317, 0.5847], ["Ca", 0.5403, 0.7823, 0.892], ["Ca", 0.1539, 0.3799, 0.9076], ["O", 0.2374, 0.0326, 0.8407], ["Ca", 0.2394, 0.6882, 0.5842], ["Ca", 0.4156, 0.2891, 0.4721], ["Ca", 0.0501, 0.0596, 0.8676], ["O", 0.2529, 0.284, 0.4358], ["O", 0.5112, 0.3236, 0.7444], ["Ca", 0.1436, 0.7432, 0.9119], ["O", 0.328, 0.3481, 0.5989], ["Ca", 0.1318, 0.082, 0.6808], ["O", 0.3251, 0.7946, 0.8755], ["O", 0.1107, 0.078, 0.6189], ["Ca", 0.61, 0.5144, 0.5492], ["Ca", 0.3846, 0.2282, 0.6463], ["Ca", 0.4853, 0.9974, 0.6488], ["O", 0.0064, 0.1817, 0.0019], ["Ca", 0.4978, 0.7291, 0.6844], ["O", 0.5384, 0.3714, 0.5146], ["Ca", 0.5561, 0.5615, 0.944], ["O", 0.716, 0.128, 0.733], ["Ca", 0.5028, 0.8087, 0.5934], ["O", 0.2919, 0.237, 0.5272], ["O", 0.9643, 0.9475, 0.4229], ["O", 0.1785, 0.1681, 0.9024], ["O", 0.1023, 0.8918, 0.6751], ["O", 0.6121, 0.6192, 0.4026], ["Ca", 0.7958, 0.744, 0.4884], ["O", 0.2241, 0.6231, 0.5262], ["O", 0.4742, 0.0619, 0.8983], ["Ca", 0.2406, 0.2394, 0.8478], ["O", 0.2772, 0.7916, 0.4263], ["O", 0.1503, 0.9569, 0.4851], ["O", 0.7728, 0.9287, 0.5032], ["O", 0.2472, 0.2368, 0.7861], ["O", 0.0662, 0.2872, 0.6733], ["O", 0.2416, 0.3452, 0.9632], ["O", 0.5561, 0.7616, 0.9542], ["Ca", 0.5997, 0.0124, 0.4738], ["Ca", 0.8733, 0.2758, 0.8503], ["O", 0.3489, 0.6722, 0.7175], ["Ca", 0.0114, 0.5272, 0.8442], ["Ca", 0.7403, 0.9833, 0.6891], ["O", 0.6209, 0.357, 0.5924], ["O", 0.7351, 0.4986, 0.9594], ["Ca", 0.3348, 0.9562, 0.4538], ["O", 0.0785, 0.5664, 0.8991], ["Ca", 0.856, 0.939, 0.9208], ["O", 0.4691, 0.3943, 0.9721], ["O", 0.0223, 0.871, 0.8858], ["O", 0.4662, 0.8642, 0.4924], ["O", 0.1007, 0.8277, 0.588], ["Ca", 0.5407, 0.7459, 0.449], ["O", 0.1222, 0.643, 0.4047], ["Ca", 0.1259, 0.8287, 0.8266], ["O", 0.3416, 0.5637, 0.9392], ["Ca", 0.2941, 0.9941, 0.8983], ["O", 0.3894, 0.823, 0.642], ["O", 0.6966, 0.8938, 0.8905], ["O", 0.9898, 0.4802, 0.4326], ["O", 0.5416, 0.5424, 0.6689], ["O", 0.1133, 0.4355, 0.7442], ["Ca", 0.3605, 0.9283, 0.7285], ["O", 0.6427, 0.9484, 0.6121], ["O", 0.341, 0.8469, 0.5607], ["O", 0.5076, 0.9225, 0.4229], ["O", 0.4927, 0.4376, 0.4316], ["Ca", 0.0039, 0.837, 0.725], ["O", 0.0876, 0.3878, 0.5026], ["O", 0.8378, 0.4603, 0.8689], ["O", 0.2366, 0.5831, 0.6312], ["O", 0.0656, 0.3321, 0.8466], ["O", 0.55, 0.9197, 0.7034], ["Ca", 0.8774, 0.0659, 0.7729], ["O", 0.3315, 0.0909, 0.6909], ["Ca", 0.65, 0.4561, 0.4699], ["O", 0.2113, 0.9823, 0.9565], ["O", 0.8225, 0.3839, 0.6867], ["O", 0.8756, 0.2615, 0.79], ["Ca", 0.7486, 0.238, 0.9477], ["Ca", 0.7344, 0.9991, 0.5559], ["O", 0.7212, 0.0056, 0.8118], ["Ca", 0.1773, 0.6172, 0.7563], ["Ca", 0.66, 0.3921, 0.6565], ["Ca", 0.6432, 0.4242, 0.8628], ["Ca", 0.0847, 0.8161, 0.4433], ["Ca", 0.5627, 0.9947, 0.9471], ["Ca", 0.2144, 0.1876, 0.5802], ["Ca", 0.9934, 0.9283, 0.6266], ["Ca", 0.9104, 0.3352, 0.4626], ["Ca", 0.4194, 0.5087, 0.6225], ["Ca", 0.1631, 0.0559, 0.7822], ["O", 0.7448, 0.3132, 0.4313], ["O", 0.3764, 0.0891, 0.5992], ["O", 0.4082, 0.9019, 0.9855], ["Ca", 0.3731, 0.9278, 0.8168], ["Ca", 0.9866, 0.4802, 0.7021], ["O", 0.6117, 0.275, 0.8226], ["O", 0.5882, 0.1044, 0.5394], ["O", 0.2418, 0.8786, 0.7756], ["Ca", 0.1509, 0.1681, 0.959], ["Ca", 0.9542, 0.3072, 0.5391], ["Ca", 0.4096, 0.0183, 0.5319], ["O", 0.3212, 0.3736, 0.6789], ["O", 0.8329, 0.1722, 0.574], ["Ca", 0.0599, 0.3094, 0.7846], ["O", 0.0592, 0.6604, 0.7106], ["Ca", 0.7015, 0.1433, 0.6184], ["Ca", 0.2083, 0.715, 0.6741], ["O", 0.6156, 0.635, 0.4973], ["O", 0.7485, 0.0398, 0.9616], ["O", 0.9659, 0.1787, 0.4926], ["O", 0.4584, 0.0352, 0.7722], ["Ca", 0.5223, 0.1541, 0.7162], ["Ca", 0.9709, 0.2159, 0.6207], ["Ca", 0.4606, 0.257, 0.9146], ["O", 0.8634, 0.0878, 0.6548], ["Ca", 0.1575, 0.1964, 0.4834], ["O", 0.1271, 0.1149, 0.4066], ["O", 0.7997, 0.4014, 0.5092], ["O", 0.8613, 0.0953, 0.8801], ["Ca", 0.4437, 0.2306, 0.7915], ["O", 0.5701, 0.1875, 0.6595], ["O", 0.6341, 0.1131, 0.408], ["O", 0.5634, 0.1849, 0.9678]]}, "definitions": "The barrier for holes is the channel's valence edge less the insulator's, and that for electrons is the insulator's conduction edge less the channel's. By our own rule, the glass's valence edge passes over one filled level for every 20 anions, which in oxides usually puts it 0.2 to 0.7 eV under the highest, and with nitrogen can put it further. Its conduction edge passes over up to as many empty levels that are spread over fewer than ten atoms.", "notes_on_the_results": {"caveats": ["The channel has next to no gap in this calculation, and any that the real one has would lower the barrier for electrons."]}, "run_times": ["r²SCAN and HSE06 on the channel's crystal in our DFT code (8 atoms): 55 s on 16 vCPUs (Intel Xeon).", "melt, quench and vibrations of the glass with PET-MAD, 6 runs (112 atoms): 1,870 to 2,284 s each on 4 vCPUs (AMD EPYC).", "r²SCAN relaxation of the glass in our DFT code, 6 runs (112 atoms): 133 to 741 s each on 16 vCPUs (AMD EPYC).", "levels of the glass in our DFT code, once with HSE06 and twice with dielectric-dependent PBE0, 6 runs (112 atoms): 326 to 710 s each on 16 vCPUs (AMD EPYC, Intel Xeon).", "melt and quench of the insulator on the channel with PET-MAD, 10 runs (246 atoms): 545 to 1,085 s each on 16 vCPUs (AMD EPYC, Intel Xeon).", "r²SCAN relaxation of the stack in our DFT code, 10 runs (246 atoms): 425 to 986 s each on 16 vCPUs (AMD EPYC, Intel Xeon)."]}